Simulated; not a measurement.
{"property": "adsorption energy beyond DFT", "adsorbate": "F", "adsorbate_name": "fluorine atom", "adsorbate_formula": "F", "surface": "bare NiSi(010), in the setting Pnma, whose b is the shortest axis", "series": ["Adsorption of single atoms on bare NiSi(010), in the setting Pnma, whose b is the shortest axis, changing the element", "Adsorption of the radicals CH3, NH2, OH and F on bare NiSi(010), in the setting Pnma, whose b is the shortest axis, changing the element", "Adsorption of F on bare silicides and aluminides, changing the compound"], "definition": "The energy of the slab with one adsorbate, less those of the relaxed clean slab and the free adsorbate, so that a negative one means binding. It has no zero-point, thermal or spin–orbit term.", "slab": "The slab was cut from the bulk crystal, with 5 atomic layers. The lowest 2 are held at the bulk's places. Its cell has 40 Ni and 40 Si, and one adsorbate on one side, which is 0.89 per nm².", "structures": "A value beyond DFT is from single points on r²SCAN+rVV10's lattice and structures, and not at its own minimum. The structure with the adsorbate is the lowest found in which it stays whole, from poses that learned potentials proposed. It is bonded to 1 Si of the surface.", "methods": {"RPA": "Exact exchange and the RPA's correlation on PBEsol's orbitals, with PAW, cutoffs of 570 eV for the orbitals and 200 eV for the response, and the DFT code's own corrections for that cutoff and for the mesh. It takes the whole slab, without spin, in a cell 22 Å high, with a shifted 2×2 mesh, and the free adsorbate in a box, spin-polarised, with 1 unpaired electron. The slab has Fermi–Dirac smearing of 0.1 eV.", "the functionals": "Plane-wave PAW DFT, with a dipole correction and Gaussian smearing of 0.2 eV, extrapolated to none. r²SCAN+rVV10 relaxed the slabs at a cutoff of 570 eV with a shifted 2×2 mesh, and their energies are single points with a shifted 3×3 mesh. rev-vdW-DF2, vdW-DF2 and RPBE each relaxed the lowest structure and its references again, with no search of its own (so a looser form may be lower in it) and with the slab scaled to its own lattice, at 510 eV (570 for vdW-DF2). The free adsorbate is in a box, at Γ with 0.01 eV of smearing. The DFT code's cutoffs are the middle of a smooth edge, and its single points have its search for lower electronic states. The slab's runs have no spin, and that with the adsorbate was tested for a magnetic state."}, "known_errors": {"beyond DFT": "This sort of face and adsorbate is unchecked against measurements. In tests of convergence alone, a finer mesh or a higher response cutoff moved the RPA by 0.01 eV (1%) on average.", "the functionals": "This sort of face wasn't checked against measurements. On others r²SCAN+rVV10 mostly bound small adsorbates too strongly, with mean errors of 23% for atoms, radicals and CO on bare metals, 31% for other molecules there and 41% on bare conducting compounds. Against the RPA on its own structures, on Cu, Ru, Mo and TiN, r²SCAN+rVV10 bound molecules more strongly by 0.42 eV on average (44%, in 38 cases), and atoms and radicals by 0.45 eV (12%, in 17). rev-vdW-DF2 did so by 21% and 13%. In 70 random cases, two searches that were at least as thorough as this one differed by over 0.05 eV in five (by up to 1.2 eV, or about 50%), and in a sixth only one of them found a minimum with the molecule whole. So a lower structure is missed in a few per cent or more. In 25 cases, 1.3 to 2 times the area moved the energy by 0.02 eV on average (1%), and 0.19 at most. On ten metallic faces two more held layers moved CO's and O's energies by 0.06 eV on average (2%), and by 0.13 at most."}, "notes": ["This five-layer slab takes a (1×2) distortion of up to 0.5 Å, which is calculated and not a measured one, and an adsorbate can change it.", "The energies here count from a higher, metastable form."], "doubts": ["Some of these results are doubtful; see the notes after them."], "adsorption_energy_eV": {"RPA": -4.97, "r²SCAN+rVV10": -5.57, "rev-vdW-DF2": -5.59, "vdW-DF2": -5.23, "RPBE": -5.21}, "agreement": "All the methods agree on the sign.", "structure": {"about": "In Å, from the slab's nearest atom, with z along the outward normal.", "cell_ang": [[10.179, 0.0, 0.0], [0.0, 11.095, 0.0], [0.0, 0.0, 24.0]], "adsorbate": ["F 0.34 -0.59 1.46"], "nearest_atoms_of_the_slab": ["Si 0.00 0.00 0.00", "Ni 0.96 -1.62 -1.56", "Ni -1.69 1.49 -0.15", "Ni 0.87 2.24 -0.24", "Si 2.54 -2.70 -0.14", "Ni -1.57 -1.03 -1.45", "Si 1.86 0.59 -1.54", "Si -2.53 -2.67 -0.09", "Ni 0.84 -4.12 -0.13", "Ni 3.38 1.48 -0.14"]}, "notes_on_the_results": {"doubts": ["In rev-vdW-DF2 an atom of the slab far from the adsorbate moved by 0.5 Å, so that value may depend on the size of the cell, and compare two forms of the slab."]}, "run_times": ["the RPA on PBEsol's orbitals, in the DFT code, 2 runs (1 to 81 atoms): 12 to 213 s each on one H100.", "the RPA on PBEsol's orbitals, in the DFT code (80 atoms): 190 s on one H200."]}